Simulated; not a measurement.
{"guest": "Ni", "face": "Ru(10-15)", "about": "Ni in place of Ru, from the face inwards. That bears on whether it gathers at the face of a growing film of Ru, or is buried in it. The face was cut from the crystal with a = 2.71, c = 4.28 Å. It has narrow (0001) terraces, between steps of both close-packed sorts.", "method": "Plane-wave PAW DFT in VASP 6.6.1, with its usual datasets at 450 eV. rev-vdW-DF2 made the structures, from the proposals of the learned potential PET-MAD. RPBE, BEEF-vdW and r²SCAN+rVV10 are single points on those, with all lengths scaled to each one's own lattice. The face is an ideal one, in a small cell with no other defect, and energies are electronic unless they say otherwise. The slab is Ru78, 9.6 Å thick with its lowest 21 atoms held, in a cell of 1.01 nm² by 23.3 Å. Its k-mesh is 2×3 shifted for structures and 3×4 shifted for energies, which are extrapolated from a Gaussian smearing of 0.2 eV, and have a dipole correction. The slab's runs have no spin, and each state was tested for a magnet from one start in rev-vdW-DF2. Against rev-vdW-DF2's, lengths are +0.9% in RPBE, +0.8% in BEEF-vdW, -0.3% in r²SCAN+rVV10. The guest is counted from ferromagnetic solid Ni, and the atom that it replaces from solid Ru.", "search": "One Ru atom was replaced in each of 4 of its planes. At each site, PET-MAD relaxed 32 starts up to 1.5 Å off the site, and DFT the lowest one or two that stayed within 2.4 Å of it and left the other atoms on theirs. Any structure in which whole planes of the film had slid was set aside, even if lower, since these values are for the unfaulted film. The guest may be lower between the atoms, on top of the face, or where a neighbour has filled the site, none of which is sought here, and nor is any barrier.", "known_errors": ["Our check against measurements, mostly quoted ones, had only lone atoms in pure metals, with no halogen and only two on a lattice site. It added the interstitials' zero-point energies. For the deepest H's energy against the enthalpy of solution in the bulk, in 14 cases (H), rev-vdW-DF2 was off by a mean 0.11 eV (24% of their mean size), and by 21% in the changes between them, which met our mark. The first figure is 42% in RPBE, 52% in BEEF-vdW and 23% in r²SCAN+rVV10. For the face's state against the deepest, beside the enthalpy of segregation, in 15 cases (C, S, Si and H), rev-vdW-DF2 was off by a mean 0.29 eV (23% of their mean size), and by 56% in the changes between them, which missed our mark. The first figure is 25% in RPBE, 25% in BEEF-vdW and 30% in r²SCAN+rVV10. Those on a lattice site were off by 0.70 eV (50%) and 0.75 eV (79%), against measurements that we had marked beforehand as weak.", "In random samples, the differences between a case's states and tops moved by a mean 0.01 eV (1% of their mean size) and at most 0.10 eV, in 174 cases, with two more k-points each way in rev-vdW-DF2. Lone atoms' formation energies then moved by a mean 0.01 eV (1% of their mean size) and at most 0.14 eV, in 171 cases. The Bader charges' grid wasn't tested.", "Our DFT code, a second code with its own datasets, differed on the energies between states and tops by a mean 0.02 eV (1% of their mean size) and at most 0.14 eV, in 122 cases, and in r²SCAN+rVV10 by a mean 0.02 eV (1% of their mean size) and at most 0.15 eV, in 122 cases. It didn't repeat the formation energies.", "On lattice sites, a larger slab moved those differences in rev-vdW-DF2 by a mean 0.11 eV (13% of their mean size) and at most 0.53 eV, in 18 cases, and the formation energies by a mean 0.09 eV (5% of their mean size) and at most 0.59 eV, in 20 cases.", "Between the atoms, a larger slab moved those differences in rev-vdW-DF2 by a mean 0.08 eV (4% of their mean size) and at most 0.37 eV, in 9 cases, and the formation energies by a mean 0.05 eV (4% of their mean size) and at most 0.20 eV, in 9 cases.", "With three times the starts, on the same potential, 1 of 119 states and 1 of 15 tops were new or over 0.05 eV lower."], "sites": [{"site_under_the_outermost_atoms_Å": 0.0, "the_guest_lies": "in the site", "formation_energy_eV": {"rev-vdW-DF2": -0.31, "RPBE": -0.27, "BEEF-vdW": -0.29, "r²SCAN+rVV10": -0.19, "range": "0.12 eV, 45% of their mean size", "signs": "agree"}, "energy_over_that_at_3.9_Å_eV": {"rev-vdW-DF2": -0.67, "RPBE": -0.61, "BEEF-vdW": -0.64, "r²SCAN+rVV10": -0.62, "range": "0.06 eV, 9% of their mean size", "signs": "agree"}, "in_rev-vdW-DF2": {"move_off_the_site_Å": 0.05, "height_over_the_clean_face's_outermost_atoms_Å": -0.05, "nearest_neighbours_Å": {"Ru": [2.46, 2.58, 2.58, 2.61, 2.61, 2.71, 2.71]}, "bader_charge_e": -0.04, "largest_move_of_a_film_atom_Å": 0.03, "it_and_its_neighbours_Å": "Ni 0.00 0.00 -0.05; Ru 0.65 0.07 -2.42; Ru -1.42 -1.50 -1.60; Ru -1.71 1.17 -1.60; Ru 2.25 -1.12 -0.76; Ru 1.96 1.58 -0.76; Ru -0.31 2.70 -0.02; Ru 0.28 -2.70 -0.02"}}, {"site_under_the_outermost_atoms_Å": 0.8, "the_guest_lies": "in the site", "formation_energy_eV": {"rev-vdW-DF2": 0.01, "RPBE": 0.02, "BEEF-vdW": 0.01, "r²SCAN+rVV10": 0.12, "range": "0.11 eV, of values near zero", "signs": "too near zero to tell"}, "energy_over_that_at_3.9_Å_eV": {"rev-vdW-DF2": -0.35, "RPBE": -0.31, "BEEF-vdW": -0.35, "r²SCAN+rVV10": -0.31, "range": "0.04 eV, 12% of their mean size", "signs": "agree"}, "in_rev-vdW-DF2": {"move_off_the_site_Å": 0.04, "height_over_the_clean_face's_outermost_atoms_Å": -0.77, "nearest_neighbours_Å": {"Ru": [2.57, 2.58, 2.58, 2.6, 2.6, 2.67, 2.67, 2.72, 2.72]}, "bader_charge_e": -0.01, "largest_move_of_a_film_atom_Å": 0.05, "it_and_its_neighbours_Å": "Ni 0.00 0.00 -0.77; Ru 0.72 0.08 -3.24; Ru -1.57 1.18 -2.44; Ru -1.28 -1.49 -2.44; Ru -2.23 1.11 -0.04; Ru -1.94 -1.57 -0.04; Ru 2.33 -1.10 -1.49; Ru 2.04 1.58 -1.49; Ru -0.32 2.70 -0.76; Ru 0.27 -2.71 -0.76"}}, {"site_under_the_outermost_atoms_Å": 2.3, "the_guest_lies": "in the site", "formation_energy_eV": {"rev-vdW-DF2": 0.29, "RPBE": 0.29, "BEEF-vdW": 0.29, "r²SCAN+rVV10": 0.35, "range": "0.06 eV, 20% of their mean size", "signs": "agree"}, "energy_over_that_at_3.9_Å_eV": {"rev-vdW-DF2": -0.07, "RPBE": -0.04, "BEEF-vdW": -0.06, "r²SCAN+rVV10": -0.08, "range": "0.04 eV, of values near zero", "signs": "agree"}, "in_rev-vdW-DF2": {"move_off_the_site_Å": 0.07, "height_over_the_clean_face's_outermost_atoms_Å": -2.36, "nearest_neighbours_Å": {"Ru": [2.54, 2.54, 2.57, 2.59, 2.6, 2.62, 2.68, 2.68, 2.73, 2.73, 2.73, 2.74]}, "bader_charge_e": 0.04, "largest_move_of_a_film_atom_Å": 0.08, "it_and_its_neighbours_Å": "Ni 0.00 0.00 -2.36; Ru 0.16 -1.33 -0.21; Ru -0.13 1.33 -0.21; Ru 2.11 0.23 -0.92; Ru -1.60 1.18 -4.03; Ru -1.30 -1.50 -4.03; Ru 0.73 0.08 -4.88; Ru 2.03 1.58 -3.10; Ru 2.33 -1.11 -3.10; Ru -2.03 -1.59 -1.46; Ru -2.32 1.11 -1.45; Ru -0.28 2.72 -2.32; Ru 0.31 -2.72 -2.32"}}, {"site_under_the_outermost_atoms_Å": 3.9, "the_guest_lies": "in the site", "formation_energy_eV": {"rev-vdW-DF2": 0.36, "RPBE": 0.33, "BEEF-vdW": 0.36, "r²SCAN+rVV10": 0.43, "range": "0.10 eV, 27% of their mean size", "signs": "agree"}, "in_rev-vdW-DF2": {"move_off_the_site_Å": 0.02, "height_over_the_clean_face's_outermost_atoms_Å": -3.9, "nearest_neighbours_Å": {"Ru": [2.62, 2.62, 2.66, 2.66, 2.67, 2.67, 2.69, 2.69, 2.71, 2.71, 2.73, 2.73]}, "bader_charge_e": 0.01, "largest_move_of_a_film_atom_Å": 0.03, "it_and_its_neighbours_Å": "Ni 0.00 0.00 -3.90; Ru -1.29 -1.49 -5.63; Ru -1.58 1.18 -5.63; Ru 2.20 0.24 -2.43; Ru 0.73 0.08 -6.46; Ru -0.14 1.34 -1.60; Ru 0.15 -1.35 -1.60; Ru -2.03 -1.58 -3.11; Ru -2.32 1.11 -3.11; Ru 2.35 -1.10 -4.69; Ru 2.05 1.58 -4.69; Ru 0.30 -2.71 -3.89; Ru -0.29 2.71 -3.89"}}], "run_times": ["rev-vdW-DF2 single points on a crystal at several volumes in VASP, 2 runs (1 to 2 atoms): 356 to 370 s each on 16 vCPUs (AMD EPYC).", "RPBE single points on a crystal at several volumes in VASP, 2 runs (1 to 2 atoms): 41 to 45 s each on 16 vCPUs (AMD EPYC).", "BEEF-vdW single points on a crystal at several volumes in VASP, 2 runs (1 to 2 atoms): 380 to 384 s each on 16 vCPUs (AMD EPYC).", "r²SCAN+rVV10 single points on a crystal at several volumes in VASP, 2 runs (1 to 2 atoms): 106 to 132 s each on 16 vCPUs (AMD EPYC).", "a search with the learned potential PET-MAD, 5 runs (78 atoms): 61 to 69 s each on 16 vCPUs (AMD EPYC).", "rev-vdW-DF2 relaxation of a slab in VASP, with the learned potential PET-MAD choosing the steps, 6 runs (78 atoms): 1,987 to 2,507 s each on 16 vCPUs (AMD EPYC, Intel Xeon).", "rev-vdW-DF2 single point on a slab in VASP, with Bader's charges by critic2, 5 runs (78 atoms): 1,188 to 2,507 s each on 16 vCPUs (AMD EPYC, Intel Xeon).", "RPBE, BEEF-vdW and r²SCAN+rVV10 single points on a slab in VASP, 5 runs (78 atoms): 4,669 to 9,181 s each on 16 vCPUs (AMD EPYC, Intel Xeon).", "rev-vdW-DF2 test for spin in VASP, 5 runs (78 atoms): 2,540 to 5,521 s each on 16 vCPUs (AMD EPYC, Intel Xeon)."]}